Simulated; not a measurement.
{"formula": "Ta2O5", "space_group": "Cm", "property": "Seebeck coefficient against doping and temperature", "of": {"carriers": "electrons"}, "method": {"name": "Boltzmann equation at a constant relaxation time, on HSE06's bands with spin–orbit coupling, as our own script fitted them to its levels and r²SCAN's", "program": "The DFT code and BoltzTraP2 26.3.1", "known_error": "In our only tests with gaps over 1 eV in r²SCAN, on three oxides and TiCoSb, whose gaps reach 2.2 eV, it fell short of all 14 measured coefficients, typically by a third."}, "notes": ["BoltzTraP2 interpolated the bands from 205 k-points that symmetry leaves distinct, and misses further points near the edges by about 1 meV.", "Each mass is that of one parabolic band with as many electrons and the same conductivity or Seebeck coefficient.", "The values without an axis are for grains of all orientations side by side. In so low a symmetry the axes are the conductivity's principal ones, which are found anew at each doping and temperature.", "While one sign of carrier conducts, the coefficient depends on how the relaxation time changes with energy, and not on its length. The second set of values has scattering in proportion to the density of states, which in doped crystals missed measurements by more, nearly always falling short, and sometimes had the wrong sign.", "The highest power factor is sought among the dopings of 10¹⁷ to 10²¹ per cm³ that give the coefficient the carriers' own sign, and leave the Fermi level within 0.5 eV of the gap.", "Doping only moves the Fermi level in the static crystal's bands, which is crude at 10²¹ per cm³. Phonon drag and polarons are left out, and whether the crystal can be so doped or so heated isn't calculated.", "The remaining notes are on the crystal's structure and ground state.", "In a wide-gap oxide of Ti, V, Nb, Ta, Mo or W, the gap in r²SCAN is typically 0 to 15% below the measured edge of absorption, by our tests."], "caution": "The crystal's structure or ground state is in some doubt; see the notes after the results.", "structure": {"cell": {"a": 12.646, "b": 6.989, "c": 7.149, "beta": 121.84}, "sites": [["Ta", "2a", 0, 0, 0], ["Ta", "2a", 0.0483, 0, 0.5536], ["Ta", "2a", 0.4796, 0, 0.4523], ["Ta", "2a", 0.5438, 0, 0.0457], ["Ta", "4b", 0.2739, 0.2641, 0.0405], ["O", "2a", 0.0739, 0, 0.3191], ["O", "2a", 0.3158, 0, 0.161], ["O", "2a", 0.5091, 0, 0.7393], ["O", "2a", 0.5946, 0, 0.3662], ["O", "2a", 0.7285, 0, 0.1449], ["O", "2a", 0.8262, 0, 0.9457], ["O", "2a", 0.9562, 0, 0.7042], ["O", "4b", 0.1249, 0.208, 0.0603], ["O", "4b", 0.165, 0.1949, 0.737], ["O", "4b", 0.4238, 0.2005, 0.9943], ["O", "4b", 0.4255, 0.269, 0.3751]], "relaxed_in": "r²SCAN", "starting_structure": "a calculated one from the Materials Project"}, "values": {"net_doping_per_cm3": [1e+18, 1e+19, 1e+20, 1e+21], "seebeck_coefficient_microvolt_per_K": {"300 K": [-644, -447, -258, -103], "600 K": [-732, -534, -336, -144], "900 K": [-764, -566, -367, -169]}, "seebeck_coefficient_with_scattering_by_density_of_states_microvolt_per_K": {"300 K": [-550, -352, -166, -53], "600 K": [-666, -468, -274, -106], "900 K": [-724, -526, -329, -144]}, "seebeck_coefficient_by_axis_microvolt_per_K": {"best conducting": {"300 K": [-645, -448, -259, -103], "600 K": [-732, -534, -337, -144], "900 K": [-763, -564, -366, -166]}, "second": {"300 K": [-648, -451, -264, -108], "600 K": [-740, -541, -344, -150], "900 K": [-772, -573, -375, -176]}, "third": {"300 K": [-637, -439, -247, -94], "600 K": [-719, -521, -324, -135], "900 K": [-754, -555, -357, -160]}}, "conductivity_over_relaxation_time_1e18_per_ohm_m_s": {"300 K": [0.0093, 0.093, 0.89, 7.0], "600 K": [0.0065, 0.065, 0.64, 5.4], "900 K": [0.005, 0.05, 0.49, 4.3]}, "conductivity_over_relaxation_time_by_axis_1e18_per_ohm_m_s": {"best conducting": {"300 K": [0.013, 0.13, 1.2, 9.8], "600 K": [0.0091, 0.091, 0.89, 7.6], "900 K": [0.0069, 0.069, 0.68, 6.0]}, "second": {"300 K": [0.0087, 0.087, 0.85, 7.2], "600 K": [0.0065, 0.064, 0.64, 5.6], "900 K": [0.0051, 0.051, 0.5, 4.5]}, "third": {"300 K": [0.0062, 0.062, 0.58, 3.9], "600 K": [0.004, 0.039, 0.38, 3.0], "900 K": [0.0029, 0.028, 0.28, 2.4]}}, "fermi_level_above_the_conduction_band_bottom_eV": {"300 K": [-0.12, -0.06, 0.0, 0.09], "600 K": [-0.32, -0.2, -0.08, 0.06], "900 K": [-0.54, -0.36, -0.18, 0.02]}, "conductivity_mass_in_electron_masses": {"300 K": [3.0, 3.0, 3.2, 4.0], "600 K": [4.3, 4.3, 4.4, 5.2], "900 K": [5.7, 5.7, 5.8, 6.5]}, "seebeck_mass_in_electron_masses": {"300 K": [3.2, 3.2, 3.4, 3.7], "600 K": [3.2, 3.2, 3.2, 2.9], "900 K": [2.7, 2.7, 2.7, 2.4]}, "highest_power_factor_over_relaxation_time_1e10_W_per_m_K2_s": {"300 K": 8.4, "600 K": 12, "900 K": 13}, "doping_at_that_power_factor_per_cm3": {"300 K": 5e+20, "600 K": 6e+20, "900 K": 7e+20}, "seebeck_coefficient_at_that_power_factor_microvolt_per_K": {"300 K": -144, "600 K": -186, "900 K": -195}, "gap_of_these_bands_eV": 4.64}, "ground_state": {"method": "r²SCAN", "program": "dft", "energy_above_hull_meV_per_atom": 56, "magnetic_order": "none"}, "notes_on_the_results": {"notes": ["The bands are r²SCAN's, corrected by a fit to HSE06's own levels at 37 k-points. Near the edges the fit misses a point that is left out of it by about 5 meV, on average.", "The bands have a gap of 4.64 eV, against a gap of 3.56 eV in r²SCAN with spin–orbit coupling.", "Within 0.3 eV of their bottom, the conduction bands have minima at a point near k = (0.01, 0.4, −0.5) (2 valleys, in one spin–orbit branch), at a point near k = (0.01, 0.37, −0.5) (2 valleys, in one spin–orbit branch, 0.06 eV higher), at Γ (one valley, in one spin–orbit branch, 0.20 eV higher) and at a point near k = (0.28, 0, 0.08) (2 valleys, in one spin–orbit branch, 0.28 eV higher). Here k is in the reciprocal axes of the conventional cell. Valleys with a barrier of under 15 meV between them count as one. Where the coupling parts the spins, a valley that is named for a point may lie beside it.", "The remaining notes are on the crystal's structure and ground state.", "The crystal lies 56 meV per atom above another structure of this formula, one built by analogy with a form of Nb₂O₅, in space group C2/c.", "Another structure of this formula, one from the Materials Project in space group C2/m, lies 42 meV per atom below the crystal."]}, "run_times": {"this_property": ["r²SCAN+SOC single point with band energies, 6 runs (21 atoms, 48 k-points): from 34 s (bands at 7 k-points) to 2.6 min (bands at 64 k-points) on 16 vCPUs (Intel Xeon), summing to 8.1 min.", "Gaussian-process model of a hybrid's correction to the bands, 3 runs: 1 to 3 s each on 4 vCPUs (AMD EPYC), summing to 7 s.", "HSE06+SOC single point with band energies, 3 runs (21 atoms, 16 k-points, light settings): from 2.1 min (bands at 9 k-points) to 3.4 min (bands at 12 k-points) on 32 vCPUs (Intel Xeon), summing to 8.4 min.", "BoltzTraP2, band interpolation and Boltzmann transport (21 atoms, 34 bands, 205 irreducible k-points): 11 s on 4 vCPUs (AMD EPYC).", "BoltzTraP2, band interpolation and search for valleys (21 atoms, 34 bands, 205 irreducible k-points): 4 s on 4 vCPUs (AMD EPYC).", "Together these used 6.7 vCPU-hours."]}}